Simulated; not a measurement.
{"material": "amorphous Ga₀.₇Ti₀.₃O₁.₆₅ on Ge", "family": "amorphous insulators on silicon, germanium and other cubic channels", "design": {"channel": "Ge", "host": "Ga", "guest": "Ti", "share": 0.3, "nitrogen": 0}, "what": "one periodic stack of amorphous Ga₀.₇Ti₀.₃O₁.₆₅ and Ge(001), with two interfaces", "formula": "Ga38Ti16Ge88O105", "method": "A stack is periodic, with two abrupt interfaces on Ge(001), and has no native oxide, interlayer, hydrogen or fixed charge. The insulator has just enough extra anions to take the electrons of the faces' cut bonds. The insulator was melted and quenched between the faces by the learned potential PET-MAD, with every mass set to 25 u, under restraints that keep the channel whole, its back bonds free of anions, the anions apart and the film unpolarised. Then r²SCAN relaxed it for up to about eight steps at one k-point, with the channel's inner planes held, and lined up the two sides by the potentials at their atoms. The insulator's edges are medians over 6 cells of the glass alone, which PET-MAD quenched and r²SCAN relaxed. They are from PBE0 with 1/ε∞ of exact exchange, in one snapshot of PET-MAD's zero-point and 300 K vibrations. The channel's edges are HSE06's at r²SCAN's lattice, with the valence edge raised as spin–orbit coupling raises r²SCAN's. The code is our DFT code, but for the channel's lattice and spin–orbit shift and the glass's ε∞, which are VASP's.", "check_against_measurements": {"summary": "This method failed its check, against internal photoemission from one group on 12 channels and photoemission from seven groups on silicon. Between channels, a change in the insulator's conduction edge over the channel's valence edge was 0.68 eV off (root mean square), where 0.5 was allowed and predicting no change gives 0.70. A change of insulator was 0.69 eV off for electrons, against 0.64, and 0.87 for holes, against 0.92. Without silica, both were about twice as far off as predicting no change. Against internal photoemission, the conduction edges of insulators other than silica lay 0.5 eV too low on silicon, on average, and 0.5 eV too high on germanium. Barriers for holes were 0.7 eV too high on average, and Al₂O₃'s and HfO₂'s on silicon 0.9 to 2.3 eV too high. Nine of the alloy channels weren't compared, SiGe among them. The channel's gap, which the barrier for electrons subtracts, is unchecked, as are the density, the permittivity and the bonds.", "properties": {}}, "caveats": ["The potential feels no long-range field, and it sets where the ions near the interface end up, and so the interface's dipole. Melting eight pairs again in r²SCAN moved their mean barriers by up to 0.7 eV, and the standard errors leave that out.", "A stack has a gap if r²SCAN gives it over 0.3 eV at its one k-point. The others are averaged in, and the mean is unsound if they are the majority.", "By our own rule, a cell is partly crystallised if its cations' strongest Bragg peak is over half a perfect crystal's. Glassy ones have 0.15 to 0.4 of it, and some lie between.", "The hybrid's gaps of these glasses can miss those of real films by about 2 eV either way. Silica's is 9.9 eV against a measured 8.9 (Afanas'ev and Stesmans, 2000)."], "this_stack": {"electron_barrier_ev": 1.151, "hole_barrier_ev": 3.457, "r2scan_gap_at_one_k_point_ev": 0.747}, "mean_of_all_stacks": {"electron_barrier_ev": 1.002, "hole_barrier_ev": 3.605, "percent_with_a_gap": 100.0}, "partly_crystallised": false, "strongest_bragg_peak_of_the_cations": 0.204, "mean_atom_of_the_channel_faces": {"bonds_to_insulator_anions": 2.188, "bonds_to_insulator_cations": 0.0, "bonds_along_the_face": 0.0, "share_with_under_four_bonds": 0.0}, "largest_force_left_ev_angstrom": 0.107, "quench_ps": 15.0, "structure_from_learned_potential": {"lattice_angstrom": [[11.361, 0.0, 0.0], [0.0, 11.361, 0.0], [0.0, 0.0, 33.423]], "sites_fractional": [["Ge", 0.99, 0.9865, 0.4101], ["Ge", 0.2792, 0.2771, 0.4327], ["Ge", 0.9983, 0.4561, 0.4298], ["Ge", 0.2718, 0.7844, 0.4214], ["Ge", 0.486, 0.9838, 0.4194], ["Ge", 0.771, 0.2553, 0.4338], ["Ge", 0.4973, 0.4847, 0.4305], ["Ge", 0.7813, 0.7699, 0.4205], ["Ge", 0.1357, 0.365, 0.3837], ["Ge", 0.3732, 0.1325, 0.3844], ["Ge", 0.1332, 0.8716, 0.3742], ["Ge", 0.379, 0.622, 0.3874], ["Ge", 0.6282, 0.3682, 0.3877], ["Ge", 0.863, 0.1291, 0.3803], ["Ge", 0.6268, 0.8691, 0.3803], ["Ge", 0.891, 0.6126, 0.3866], ["Ge", 0.0012, 0.2493, 0.3405], ["Ge", 0.2544, 0.0094, 0.3387], ["Ge", 0.9993, 0.7424, 0.3394], ["Ge", 0.2511, 0.5023, 0.3423], ["Ge", 0.5033, 0.2508, 0.3419], ["Ge", 0.7451, 0.9996, 0.3388], ["Ge", 0.4981, 0.7432, 0.3408], ["Ge", 0.7516, 0.4981, 0.3436], ["Ge", 0.125, 0.125, 0.2974], ["Ge", 0.375, 0.375, 0.2974], ["Ge", 0.125, 0.625, 0.2974], ["Ge", 0.375, 0.875, 0.2974], ["Ge", 0.625, 0.125, 0.2974], ["Ge", 0.875, 0.375, 0.2974], ["Ge", 0.625, 0.625, 0.2974], ["Ge", 0.875, 0.875, 0.2974], ["Ge", 0.0, 0.0, 0.2549], ["Ge", 0.25, 0.25, 0.2549], ["Ge", 0.0, 0.5, 0.2549], ["Ge", 0.25, 0.75, 0.2549], ["Ge", 0.5, 0.0, 0.2549], ["Ge", 0.75, 0.25, 0.2549], ["Ge", 0.5, 0.5, 0.2549], ["Ge", 0.75, 0.75, 0.2549], ["Ge", 0.125, 0.375, 0.2124], ["Ge", 0.375, 0.125, 0.2124], ["Ge", 0.125, 0.875, 0.2124], ["Ge", 0.375, 0.625, 0.2124], ["Ge", 0.625, 0.375, 0.2124], ["Ge", 0.875, 0.125, 0.2124], ["Ge", 0.625, 0.875, 0.2124], ["Ge", 0.875, 0.625, 0.2124], ["Ge", 0.0, 0.25, 0.17], ["Ge", 0.25, 0.0, 0.17], ["Ge", 0.0, 0.75, 0.17], ["Ge", 0.25, 0.5, 0.17], ["Ge", 0.5, 0.25, 0.17], ["Ge", 0.75, 0.0, 0.17], ["Ge", 0.5, 0.75, 0.17], ["Ge", 0.75, 0.5, 0.17], ["Ge", 0.125, 0.125, 0.1275], ["Ge", 0.375, 0.375, 0.1275], ["Ge", 0.125, 0.625, 0.1275], ["Ge", 0.375, 0.875, 0.1275], ["Ge", 0.625, 0.125, 0.1275], ["Ge", 0.875, 0.375, 0.1275], ["Ge", 0.625, 0.625, 0.1275], ["Ge", 0.875, 0.875, 0.1275], ["Ge", 0.002, 0.9995, 0.0809], ["Ge", 0.2532, 0.245, 0.0826], ["Ge", 0.9952, 0.5008, 0.0845], ["Ge", 0.2457, 0.7601, 0.0852], ["Ge", 0.4959, 0.0032, 0.0831], ["Ge", 0.7534, 0.2466, 0.0835], ["Ge", 0.4991, 0.4995, 0.0868], ["Ge", 0.7534, 0.7527, 0.0829], ["Ge", 0.1183, 0.3689, 0.0444], ["Ge", 0.375, 0.1224, 0.0347], ["Ge", 0.1426, 0.8862, 0.0354], ["Ge", 0.3736, 0.6285, 0.0495], ["Ge", 0.6194, 0.3751, 0.0445], ["Ge", 0.8611, 0.111, 0.0376], ["Ge", 0.6229, 0.8787, 0.0422], ["Ge", 0.8768, 0.6269, 0.0386], ["Ge", 0.9713, 0.2703, 0.0003], ["Ge", 0.2451, 0.0413, 0.9759], ["Ge", 0.0471, 0.7146, 0.9999], ["Ge", 0.2419, 0.5095, 0.0107], ["Ge", 0.5248, 0.2427, 0.9958], ["Ge", 0.6967, 0.0132, 0.9886], ["Ge", 0.5069, 0.7322, 0.0057], ["Ge", 0.7352, 0.4992, 0.0003], ["O", 0.7549, 0.3666, 0.7275], ["Ga", 0.5263, 0.8605, 0.6195], ["O", 0.3584, 0.2582, 0.8022], ["Ga", 0.3928, 0.7474, 0.5526], ["Ga", 0.6041, 0.3677, 0.911], ["O", 0.677, 0.5673, 0.63], ["O", 0.7799, 0.0439, 0.6549], ["O", 0.9047, 0.9816, 0.8031], ["Ga", 0.3151, 0.3262, 0.9418], ["O", 0.2336, 0.3989, 0.9014], ["Ga", 0.5978, 0.2986, 0.7217], ["O", 0.3403, 0.4369, 0.9795], ["Ti", 0.7195, 0.5149, 0.6779], ["Ga", 0.3295, 0.2332, 0.7455], ["Ga", 0.864, 0.3829, 0.9315], ["O", 0.3596, 0.7523, 0.8852], ["O", 0.6889, 0.8524, 0.604], ["O", 0.1133, 0.6407, 0.8789], ["O", 0.9021, 0.8707, 0.8922], ["O", 0.2288, 0.7649, 0.5395], ["Ga", 0.5926, 0.9786, 0.8426], ["Ga", 0.1491, 0.4177, 0.6735], ["O", 0.1396, 0.5109, 0.7202], ["Ti", 0.1038, 0.4184, 0.7717], ["O", 0.0876, 0.023, 0.9497], ["O", 0.6761, 0.8541, 0.8216], ["O", 0.0748, 0.1437, 0.7954], ["Ti", 0.1319, 0.8289, 0.5082], ["Ga", 0.8777, 0.745, 0.7197], ["O", 0.8775, 0.9145, 0.7262], ["Ti", 0.1776, 0.4886, 0.8622], ["Ga", 0.3106, 0.3093, 0.595], ["O", 0.5094, 0.0913, 0.5329], ["O", 0.1781, 0.9852, 0.5088], ["O", 0.9877, 0.2637, 0.9447], ["O", 0.5507, 0.5357, 0.899], ["O", 0.2757, 0.3472, 0.6507], ["Ti", 0.9112, 0.3147, 0.7106], ["Ga", 0.1732, 0.5423, 0.5826], ["Ti", 0.2938, 0.0111, 0.8758], ["Ga", 0.7093, 0.6751, 0.8203], ["O", 0.7534, 0.1969, 0.4848], ["O", 0.7431, 0.6431, 0.541], ["Ga", 0.7337, 0.9066, 0.9105], ["O", 0.5503, 0.0325, 0.6169], ["Ga", 0.2895, 0.9559, 0.7733], ["O", 0.9494, 0.3779, 0.7609], ["O", 0.1875, 0.3037, 0.7472], ["Ti", 0.1025, 0.1136, 0.4919], ["O", 0.0784, 0.4711, 0.4741], ["O", 0.485, 0.2918, 0.9444], ["O", 0.388, 0.3815, 0.4485], ["Ga", 0.53, 0.0288, 0.7505], ["O", 0.1386, 0.9616, 0.7519], ["Ti", 0.9342, 0.651, 0.9012], ["O", 0.5998, 0.3305, 0.7791], ["Ga", 0.4314, 0.3953, 0.6659], ["O", 0.618, 0.7843, 0.9029], ["O", 0.1023, 0.5266, 0.6328], ["Ga", 0.0795, 0.394, 0.5223], ["O", 0.9886, 0.7026, 0.6785], ["O", 0.0334, 0.5397, 0.5498], ["O", 0.5956, 0.5394, 0.4657], ["O", 0.2103, 0.1574, 0.8793], ["O", 0.3764, 0.888, 0.4398], ["Ga", 0.9103, 0.6492, 0.5477], ["O", 0.4283, 0.779, 0.9642], ["O", 0.4824, 0.727, 0.5082], ["O", 0.3125, 0.1565, 0.5859], ["O", 0.6151, 0.6304, 0.9846], ["O", 0.4105, 0.5615, 0.6626], ["O", 0.2126, 0.2321, 0.4782], ["O", 0.708, 0.463, 0.9464], ["Ti", 0.4027, 0.6995, 0.6942], ["Ga", 0.4477, 0.6216, 0.8681], ["O", 0.2854, 0.0439, 0.8208], ["Ti", 0.2193, 0.7531, 0.8562], ["O", 0.4537, 0.6535, 0.7422], ["O", 0.0366, 0.3054, 0.6807], ["O", 0.8065, 0.67, 0.9301], ["Ga", 0.9508, 0.5868, 0.6428], ["O", 0.0076, 0.2445, 0.5227], ["Ga", 0.9851, 0.9475, 0.8518], ["O", 0.1429, 0.6008, 0.9834], ["O", 0.2515, 0.7452, 0.6992], ["O", 0.3184, 0.6105, 0.5813], ["O", 0.1487, 0.3591, 0.8246], ["O", 0.8956, 0.1497, 0.7254], ["O", 0.6054, 0.9666, 0.9463], ["Ga", 0.6259, 0.6667, 0.4999], ["O", 0.9453, 0.0298, 0.505], ["O", 0.0772, 0.5548, 0.8056], ["O", 0.8208, 0.9605, 0.957], ["O", 0.759, 0.2872, 0.9035], ["O", 0.8172, 0.7318, 0.7791], ["O", 0.7486, 0.7443, 0.4709], ["O", 0.4071, 0.8892, 0.5814], ["Ga", 0.8135, 0.1712, 0.8679], ["O", 0.3323, 0.9919, 0.934], ["O", 0.8811, 0.6674, 0.6015], ["O", 0.4503, 0.3964, 0.606], ["O", 0.8828, 0.3597, 0.4449], ["Ga", 0.8541, 0.8872, 0.4962], ["O", 0.7555, 0.6494, 0.7035], ["O", 0.2842, 0.7793, 0.8058], ["O", 0.1726, 0.9075, 0.8761], ["O", 0.6585, 0.1662, 0.9844], ["O", 0.6707, 0.9453, 0.7421], ["Ti", 0.7722, 0.0431, 0.7071], ["O", 0.0524, 0.8089, 0.8272], ["Ti", 0.0093, 0.0447, 0.7623], ["O", 0.8698, 0.39, 0.9889], ["O", 0.5744, 0.0597, 0.4535], ["O", 0.3704, 0.0791, 0.7402], ["Ga", 0.437, 0.7395, 0.7871], ["O", 0.5382, 0.6653, 0.8237], ["O", 0.4315, 0.3159, 0.7155], ["Ga", 0.2051, 0.2018, 0.8239], ["Ga", 0.706, 0.6896, 0.595], ["Ga", 0.9714, 0.9134, 0.9417], ["Ga", 0.4541, 0.5599, 0.6082], ["O", 0.8622, 0.6668, 0.8498], ["Ga", 0.0845, 0.1606, 0.917], ["Ga", 0.648, 0.6371, 0.9294], ["O", 0.6267, 0.1393, 0.7181], ["Ti", 0.5146, 0.2506, 0.8166], ["Ti", 0.6355, 0.0732, 0.5048], ["O", 0.0129, 0.7599, 0.9498], ["O", 0.7178, 0.0362, 0.8736], ["Ga", 0.4755, 0.8779, 0.9243], ["O", 0.9508, 0.4927, 0.9045], ["O", 0.7104, 0.9368, 0.5121], ["O", 0.5293, 0.6911, 0.5895], ["O", 0.2016, 0.3907, 0.5616], ["O", 0.7999, 0.2548, 0.8209], ["O", 0.7407, 0.5127, 0.8076], ["Ga", 0.7792, 0.8934, 0.7801], ["O", 0.309, 0.5615, 0.8454], ["O", 0.5586, 0.0938, 0.8048], ["O", 0.0143, 0.7146, 0.7521], ["O", 0.5947, 0.3988, 0.6771], ["O", 0.8722, 0.4591, 0.6677], ["Ti", 0.9781, 0.685, 0.8058], ["O", 0.7553, 0.117, 0.5628], ["O", 0.5389, 0.3011, 0.865], ["O", 0.4603, 0.9656, 0.8739], ["O", 0.487, 0.8093, 0.6687], ["Ti", 0.7689, 0.375, 0.7874], ["Ga", 0.8678, 0.1584, 0.5269], ["Ga", 0.1181, 0.6737, 0.7123], ["O", 0.0765, 0.0823, 0.4396], ["Ga", 0.7097, 0.0208, 0.6056], ["O", 0.9673, 0.1033, 0.8775], ["O", 0.4433, 0.8947, 0.7696], ["O", 0.8909, 0.885, 0.4386], ["Ga", 0.4296, 0.0545, 0.5789], ["O", 0.167, 0.7643, 0.4596], ["O", 0.2218, 0.1966, 0.957], ["O", 0.9647, 0.7833, 0.5199]]}, "structure_after_r2scan": {"lattice_angstrom": [[11.361, 0.0, 0.0], [0.0, 11.361, 0.0], [0.0, 0.0, 33.423]], "sites_fractional": [["Ge", 0.9883, 0.984, 0.4109], ["Ge", 0.2743, 0.2709, 0.4331], ["Ge", 0.9955, 0.4586, 0.4297], ["Ge", 0.2714, 0.7855, 0.4277], ["Ge", 0.4845, 0.9829, 0.4179], ["Ge", 0.7695, 0.2619, 0.4321], ["Ge", 0.4893, 0.4799, 0.4307], ["Ge", 0.7743, 0.7703, 0.419], ["Ge", 0.133, 0.3653, 0.3846], ["Ge", 0.3704, 0.1302, 0.3843], ["Ge", 0.1323, 0.8658, 0.3777], ["Ge", 0.3751, 0.6241, 0.3898], ["Ge", 0.6234, 0.3692, 0.3874], ["Ge", 0.8659, 0.1304, 0.3814], ["Ge", 0.6242, 0.8698, 0.3788], ["Ge", 0.8882, 0.6141, 0.3871], ["Ge", 0.0019, 0.2496, 0.3401], ["Ge", 0.2509, 0.0048, 0.3393], ["Ge", 0.9992, 0.7416, 0.3395], ["Ge", 0.2506, 0.5025, 0.3426], ["Ge", 0.5011, 0.2491, 0.3412], ["Ge", 0.7468, 0.0012, 0.3387], ["Ge", 0.4951, 0.7415, 0.3405], ["Ge", 0.7503, 0.4974, 0.3432], ["Ge", 0.125, 0.125, 0.2974], ["Ge", 0.375, 0.375, 0.2974], ["Ge", 0.125, 0.625, 0.2974], ["Ge", 0.375, 0.875, 0.2974], ["Ge", 0.625, 0.125, 0.2974], ["Ge", 0.875, 0.375, 0.2974], ["Ge", 0.625, 0.625, 0.2974], ["Ge", 0.875, 0.875, 0.2974], ["Ge", 0.0, 0.0, 0.2549], ["Ge", 0.25, 0.25, 0.2549], ["Ge", 0.0, 0.5, 0.2549], ["Ge", 0.25, 0.75, 0.2549], ["Ge", 0.5, 0.0, 0.2549], ["Ge", 0.75, 0.25, 0.2549], ["Ge", 0.5, 0.5, 0.2549], ["Ge", 0.75, 0.75, 0.2549], ["Ge", 0.125, 0.375, 0.2124], ["Ge", 0.375, 0.125, 0.2124], ["Ge", 0.125, 0.875, 0.2124], ["Ge", 0.375, 0.625, 0.2124], ["Ge", 0.625, 0.375, 0.2124], ["Ge", 0.875, 0.125, 0.2124], ["Ge", 0.625, 0.875, 0.2124], ["Ge", 0.875, 0.625, 0.2124], ["Ge", 0.0, 0.25, 0.17], ["Ge", 0.25, 0.0, 0.17], ["Ge", 0.0, 0.75, 0.17], ["Ge", 0.25, 0.5, 0.17], ["Ge", 0.5, 0.25, 0.17], ["Ge", 0.75, 0.0, 0.17], ["Ge", 0.5, 0.75, 0.17], ["Ge", 0.75, 0.5, 0.17], ["Ge", 0.125, 0.125, 0.1275], ["Ge", 0.375, 0.375, 0.1275], ["Ge", 0.125, 0.625, 0.1275], ["Ge", 0.375, 0.875, 0.1275], ["Ge", 0.625, 0.125, 0.1275], ["Ge", 0.875, 0.375, 0.1275], ["Ge", 0.625, 0.625, 0.1275], ["Ge", 0.875, 0.875, 0.1275], ["Ge", 0.0009, 0.0, 0.0812], ["Ge", 0.2518, 0.2458, 0.083], ["Ge", 0.9941, 0.5017, 0.0846], ["Ge", 0.2448, 0.7617, 0.085], ["Ge", 0.4947, 0.0035, 0.0833], ["Ge", 0.7514, 0.2485, 0.0839], ["Ge", 0.4971, 0.5015, 0.0874], ["Ge", 0.7531, 0.7536, 0.0835], ["Ge", 0.1181, 0.3701, 0.0445], ["Ge", 0.3743, 0.1256, 0.0346], ["Ge", 0.1387, 0.8878, 0.0342], ["Ge", 0.3721, 0.6295, 0.0491], ["Ge", 0.6171, 0.3776, 0.045], ["Ge", 0.8603, 0.1131, 0.0382], ["Ge", 0.6224, 0.8787, 0.0429], ["Ge", 0.8761, 0.6295, 0.0384], ["Ge", 0.9698, 0.2711, 0.0018], ["Ge", 0.2447, 0.0438, 0.9761], ["Ge", 0.0445, 0.7167, 0.9992], ["Ge", 0.2394, 0.511, 0.0111], ["Ge", 0.5251, 0.2447, 0.9967], ["Ge", 0.7005, 0.0156, 0.9916], ["Ge", 0.5056, 0.7356, 0.0065], ["Ge", 0.7352, 0.5001, 0.0021], ["O", 0.7534, 0.3774, 0.7254], ["Ga", 0.518, 0.8801, 0.6177], ["O", 0.3559, 0.2671, 0.8023], ["Ga", 0.4062, 0.7569, 0.5522], ["Ga", 0.6035, 0.3692, 0.9113], ["O", 0.66, 0.5831, 0.6274], ["O", 0.7666, 0.0641, 0.6535], ["O", 0.8888, 0.9963, 0.7997], ["Ga", 0.3131, 0.3258, 0.9429], ["O", 0.2259, 0.394, 0.9029], ["Ga", 0.5946, 0.3132, 0.7198], ["O", 0.3376, 0.439, 0.9794], ["Ti", 0.7159, 0.5293, 0.6742], ["Ga", 0.3281, 0.2528, 0.7453], ["Ga", 0.8626, 0.3856, 0.9333], ["O", 0.3762, 0.737, 0.8889], ["O", 0.6845, 0.8718, 0.605], ["O", 0.118, 0.6393, 0.8776], ["O", 0.8928, 0.879, 0.892], ["O", 0.1444, 0.7322, 0.5568], ["Ga", 0.5905, 0.9848, 0.8418], ["Ga", 0.1432, 0.4385, 0.6689], ["O", 0.1326, 0.524, 0.7177], ["Ti", 0.0989, 0.4332, 0.7698], ["O", 0.0873, 0.0225, 0.9479], ["O", 0.6719, 0.8613, 0.8195], ["O", 0.0653, 0.153, 0.7954], ["Ti", 0.1122, 0.8212, 0.5159], ["Ga", 0.8754, 0.7563, 0.7169], ["O", 0.8665, 0.9243, 0.7235], ["Ti", 0.1813, 0.4855, 0.8628], ["Ga", 0.3054, 0.3335, 0.5919], ["O", 0.4995, 0.1039, 0.5295], ["O", 0.1581, 0.9763, 0.521], ["O", 0.9824, 0.2625, 0.9459], ["O", 0.5622, 0.5337, 0.8979], ["O", 0.2713, 0.3646, 0.6487], ["Ti", 0.907, 0.323, 0.7089], ["Ga", 0.1693, 0.5775, 0.5761], ["Ti", 0.2966, 0.0152, 0.8761], ["Ga", 0.7131, 0.6803, 0.8185], ["O", 0.7467, 0.2041, 0.4831], ["O", 0.7278, 0.6498, 0.5404], ["Ga", 0.7302, 0.9149, 0.9123], ["O", 0.5388, 0.0489, 0.6133], ["Ga", 0.2842, 0.9807, 0.77], ["O", 0.9453, 0.3848, 0.7596], ["O", 0.184, 0.3157, 0.7474], ["Ti", 0.099, 0.1061, 0.4959], ["O", 0.079, 0.4711, 0.4736], ["O", 0.485, 0.2945, 0.9452], ["O", 0.3819, 0.3761, 0.4493], ["Ga", 0.5241, 0.0396, 0.75], ["O", 0.1328, 0.9771, 0.7498], ["Ti", 0.9371, 0.6506, 0.9001], ["O", 0.5971, 0.3402, 0.7776], ["Ga", 0.4271, 0.4114, 0.664], ["O", 0.6197, 0.7884, 0.9051], ["O", 0.1027, 0.5494, 0.6286], ["Ga", 0.0679, 0.4005, 0.5229], ["O", 0.9863, 0.7145, 0.6765], ["O", 0.0028, 0.5315, 0.5499], ["O", 0.5847, 0.531, 0.4681], ["O", 0.2016, 0.159, 0.8789], ["O", 0.3753, 0.8946, 0.4422], ["Ga", 0.8944, 0.6496, 0.5447], ["O", 0.4234, 0.7927, 0.9673], ["O", 0.476, 0.7331, 0.5053], ["O", 0.3066, 0.1791, 0.5836], ["O", 0.6142, 0.6357, 0.9846], ["O", 0.4096, 0.5789, 0.6611], ["O", 0.212, 0.2171, 0.4786], ["O", 0.7094, 0.4651, 0.9487], ["Ti", 0.4026, 0.7156, 0.693], ["Ga", 0.4587, 0.613, 0.8656], ["O", 0.2772, 0.0516, 0.8202], ["Ti", 0.2386, 0.7464, 0.8605], ["O", 0.4644, 0.6719, 0.7399], ["O", 0.0332, 0.3247, 0.6795], ["O", 0.8097, 0.6695, 0.9286], ["Ga", 0.9499, 0.6039, 0.6381], ["O", 0.0057, 0.2464, 0.5229], ["Ga", 0.9571, 0.9598, 0.8492], ["O", 0.1396, 0.6019, 0.9838], ["O", 0.252, 0.7578, 0.7019], ["O", 0.3307, 0.6242, 0.5765], ["O", 0.1423, 0.3668, 0.8238], ["O", 0.8916, 0.1601, 0.7238], ["O", 0.6058, 0.9723, 0.9479], ["Ga", 0.6176, 0.6656, 0.4972], ["O", 0.9333, 0.0351, 0.5053], ["O", 0.0765, 0.5691, 0.8016], ["O", 0.8217, 0.9574, 0.9591], ["O", 0.7564, 0.2929, 0.9041], ["O", 0.8167, 0.7406, 0.7778], ["O", 0.734, 0.7497, 0.4691], ["O", 0.3947, 0.9028, 0.578], ["Ga", 0.8061, 0.1793, 0.8676], ["O", 0.3364, 0.0028, 0.9343], ["O", 0.8718, 0.6848, 0.599], ["O", 0.4488, 0.4122, 0.6051], ["O", 0.877, 0.3672, 0.4461], ["Ga", 0.8408, 0.8958, 0.4942], ["O", 0.752, 0.6617, 0.7013], ["O", 0.2923, 0.7617, 0.8102], ["O", 0.1987, 0.896, 0.8793], ["O", 0.6582, 0.1685, 0.9863], ["O", 0.6603, 0.9541, 0.7396], ["Ti", 0.7634, 0.0552, 0.7053], ["O", 0.0425, 0.8311, 0.8278], ["Ti", 0.0023, 0.0584, 0.7608], ["O", 0.8705, 0.3924, 0.9908], ["O", 0.5742, 0.0626, 0.4512], ["O", 0.3684, 0.0975, 0.7393], ["Ga", 0.4394, 0.7491, 0.7861], ["O", 0.5436, 0.6685, 0.8218], ["O", 0.4286, 0.3333, 0.7143], ["Ga", 0.1985, 0.2086, 0.824], ["Ga", 0.7022, 0.7098, 0.5936], ["Ga", 0.9702, 0.9138, 0.9407], ["Ga", 0.4631, 0.5757, 0.6072], ["O", 0.8656, 0.6722, 0.848], ["Ga", 0.0811, 0.1633, 0.9174], ["Ga", 0.6514, 0.6392, 0.9299], ["O", 0.6233, 0.1529, 0.7185], ["Ti", 0.5132, 0.2592, 0.8156], ["Ti", 0.6276, 0.0822, 0.5022], ["O", 0.0134, 0.7601, 0.9481], ["O", 0.7128, 0.0426, 0.8738], ["Ga", 0.4781, 0.8802, 0.9254], ["O", 0.9494, 0.4929, 0.9047], ["O", 0.7005, 0.9462, 0.513], ["O", 0.5291, 0.7163, 0.5897], ["O", 0.1973, 0.4174, 0.5595], ["O", 0.7929, 0.2625, 0.8204], ["O", 0.7432, 0.5181, 0.8065], ["Ga", 0.7703, 0.9002, 0.7764], ["O", 0.319, 0.5454, 0.8475], ["O", 0.5545, 0.1012, 0.8044], ["O", 0.0128, 0.7352, 0.7503], ["O", 0.5921, 0.4134, 0.6756], ["O", 0.8669, 0.4782, 0.663], ["Ti", 0.981, 0.7035, 0.8044], ["O", 0.747, 0.135, 0.5615], ["O", 0.5379, 0.3034, 0.8647], ["O", 0.4592, 0.9637, 0.8733], ["O", 0.4778, 0.8314, 0.6673], ["Ti", 0.768, 0.3812, 0.7858], ["Ga", 0.8605, 0.1687, 0.5249], ["Ga", 0.1152, 0.6875, 0.7107], ["O", 0.0805, 0.058, 0.445], ["Ga", 0.7005, 0.039, 0.6027], ["O", 0.958, 0.1102, 0.8766], ["O", 0.4314, 0.9065, 0.7697], ["O", 0.8804, 0.8875, 0.4377], ["Ga", 0.4176, 0.0708, 0.5749], ["O", 0.1859, 0.7638, 0.4718], ["O", 0.2178, 0.1987, 0.9583], ["O", 0.9449, 0.7848, 0.5161]]}, "definitions": "The barrier for holes is the channel's valence edge less the insulator's, and that for electrons is the insulator's conduction edge less the channel's. By our own rule, the glass's valence edge passes over one filled level for every 20 anions, which in oxides usually puts it 0.2 to 0.7 eV under the highest, and with nitrogen can put it further. Its conduction edge passes over up to as many empty levels that are spread over fewer than ten atoms.", "run_times": ["r²SCAN and HSE06 on the channel's crystal in our DFT code (8 atoms): 44 s on 16 vCPUs (Intel Xeon).", "melt, quench and vibrations of the glass with PET-MAD, 6 runs (114 atoms): 1,312 to 3,942 s each on 4 vCPUs (AMD EPYC, Intel Xeon).", "r²SCAN relaxation of the glass in our DFT code, 6 runs (114 atoms): 257 to 960 s each on 16 vCPUs (AMD EPYC, Intel Xeon).", "levels of the glass in our DFT code, once with HSE06 and twice with dielectric-dependent PBE0, 6 runs (114 atoms): 387 to 901 s each on 16 vCPUs (AMD EPYC, Intel Xeon).", "melt and quench of the insulator on the channel with PET-MAD, 10 runs (247 atoms): 592 to 2,670 s each on 16 vCPUs (AMD EPYC, Intel Xeon).", "r²SCAN relaxation of the stack in our DFT code, 10 runs (247 atoms): 220 to 1,071 s each on 16 vCPUs (AMD EPYC, Intel Xeon)."]}